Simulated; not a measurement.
{"formula": "KYbSiS4", "space_group": "P2_1", "property": "relaxed structure and ground state", "method": {"name": "AM05", "program": "VASP 6.6.1", "in_general": "The crystal is relaxed with density functional theory in VASP, a plane-wave PAW code, using AM05, a GGA functional, with spin. DFT starts from a learned potential's guess (PET-MAD or PET-OMat) where that lies near the starting structure, and from the starting structure too where the guess goes far. A few collinear magnetic orders are tried wherever a moment survives, and the relaxation keeps the starting symmetry unless such an order lowers it. All this is at 0 K, for perfectly ordered crystals, without zero-point energy, spin–orbit coupling, a Hubbard U or long-range dispersion forces. VASP gives the energies, forces and stresses, and our own optimiser moves the atoms and the cell, with the stress corrected for the finite cutoff.", "caveats": ["The ground state's runs didn't search the filling of the open d or f shell, so a state of lower energy, perhaps with a gap, may have been missed."]}, "notes": ["Yb's 4f electrons are in the valence. Functionals often place such levels poorly, and we haven't tested AM05 on them."], "caution": "Some of these results are doubtful; see the notes after them.", "structure": {"cell": {"a": 6.394, "b": 6.502, "c": 8.688, "beta": 107.39}, "sites": [["K", "2a", 0.2306, 0, 0.4346], ["Yb", "2a", 0.2695, 0.9686, 0.9486], ["Si", "2a", 0.2751, 0.5155, 0.1715], ["S", "2a", 0.0728, 0.5744, 0.9334], ["S", "2a", 0.0785, 0.5159, 0.3268], ["S", "2a", 0.4777, 0.2467, 0.7808], ["S", "2a", 0.4724, 0.2455, 0.1976]], "relaxed_in": "AM05", "starting_structure": "a measured one from the Crystallography Open Database", "before_relaxation": {"space_group": "P2_1", "cell": {"a": 6.316, "b": 6.557, "c": 8.571, "beta": 108.09}, "sites": [["K", "2a", 0.2301, 0, 0.4358], ["Yb", "2a", 0.2693, 0.9786, 0.9505], ["Si", "2a", 0.2821, 0.5157, 0.174], ["S", "2a", 0.0746, 0.5715, 0.931], ["S", "2a", 0.0833, 0.5148, 0.3298], ["S", "2a", 0.4751, 0.2507, 0.7815], ["S", "2a", 0.4825, 0.2515, 0.2002]]}}, "values": {"volume_Å3_per_atom": 24.62, "density_g_per_cm3": 3.55, "band_gap_eV": 0.0, "magnetic_order": "ferromagnetic", "net_spin_moment_μB_per_formula_unit": 0.95, "largest_atomic_spin_moment_μB": 0.55}, "measured": ["Measured at 298 K: a = 6.316 Å, b = 6.557 Å, c = 8.571 Å and β = 108.09° (Zeitschrift für Kristallographie - New Crystal Structures 220, 293, 2005; COD 8102900). The relaxed volume is 2.1% larger. In the measured cell, the relaxed fractional coordinates put every atom within 0.07 Å of its measured place."], "notes_on_the_results": {"notes": ["Relaxed KYbSiS₄: space group P2_1, 14 atoms in the primitive cell, 24.62 Å³ per atom, 3.55 g/cm³", "Neighbours: K has 8 S at 3.24 to 3.60 Å [1 more S at 4.28 Å]. Yb has 7 S at 2.75 to 2.89 Å. Si has 4 S (1 at 2.10, 1 at 2.12 and 2 at 2.13 Å) [SiS₄ tetrahedron, angles 100 to 115°]. S1 has 1 Si at 2.12 Å, 2 Yb at 2.77 and 2.84 Å and 1 K at 3.24 Å. S2 has 1 Si at 2.10 Å, 1 Yb at 2.75 Å and 3 K (1 at 3.27, 1 at 3.34 and 1 at 3.54 Å). S3 and S4 have 1 Si at 2.13 Å, 2 Yb at 2.77 to 2.89 Å and 2 K at 3.33 to 3.60 Å. The shortest Yb–Si distance is 3.34 Å and K–Si 3.90 Å.", "DFT ends in this structure both from the starting structure and from a learned potential's guess.", "Elemental S couldn't be calculated in AM05, so there is no formation energy.", "Magnetism: undecided, since the lowest states are too close to rank with confidence. One has opposed spins and no net moment, and the results here are for another, which is ferromagnetic, with a net moment of 0.95 μB per formula unit (μ₀M = 0.064 T). The moments within atomic spheres, whose radii are about 0.4 of each atom's shortest bond and so grow with it, are Yb 0.55, S1 0.05, S2 0.04, S3 0.06, S4 0.07 μB.", "This is the lowest state found from 11 collinear starts. On the structure relaxed from parallel spins, rougher runs with fewer k-points give the states these energies in meV per Yb, by the share of Yb–Yb pairs that are opposed: parallel, 0; none at 4.30 Å, none at 5.01 Å and all at 8.19 Å, +0.8; half at 4.30 Å, half at 5.01 Å and half at 8.19 Å, +4.7; none at 4.30 Å, all at 5.01 Å and none at 8.19 Å, +6.9; all at 4.30 Å, none at 5.01 Å and all at 8.19 Å, +7.9. The list leaves out further states, from +7.5 up.", "Band gap (AM05): none, so it is a metal. The density of states at the Fermi level, averaged over about 0.1 eV, is 1.19 per eV per atom. Its spin polarisation is 83%, in favour of the minority spin. It is on the verge of being a half-metal, and isn't counted as one: the majority spin has a gap of 3.16 eV, with the Fermi level within 0.05 eV of its lower edge."]}, "run_times": {"this_calculation": ["VASP, AM05 single point, 10 runs (14 atoms): from 65 s (18 k-points, spin-polarised, light settings) to 8.4 min (160 k-points, spin-polarised) on 16 vCPUs, summing to 35 min.", "VASP, AM05 single point, 9 runs (28 atoms, spin-polarised): from 4.9 min (36 k-points, light settings) to 47 min (80 k-points) on 32 vCPUs, summing to 2.4 h.", "The learned potential PET-OMat, finite-difference Hessian to precondition DFT's relaxation, 5 runs: from 10 s (14 atoms) to 13 s (28 atoms) on 4 vCPUs (Intel Xeon), summing to 57 s.", "VASP, AM05 relaxation, 4 runs (14 atoms, spin-polarised): from 10 min (24 k-points, 6 steps) to 71 min (60 k-points, 12 steps) on 16 vCPUs, summing to 2.5 h.", "VASP, AM05 relaxation, unfinished (28 atoms, 40 k-points, spin-polarised): 5.0 h on 32 vCPUs (Intel Xeon).", "VASP, AM05 single point with band energies (14 atoms, 160 k-points, bands at 191 k-points, spin-polarised): 26 min on 16 vCPUs (AMD EPYC).", "Together these used 292 vCPU-hours."]}}